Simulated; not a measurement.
{"material": "amorphous SiO₂/largely crystalline HfO₂ with an oxide layer of 50% Ge and 50% Rb, at 3.6×10¹⁴ cations/cm²", "family": "thinner and thicker dipole layers between amorphous silica and largely crystalline hafnia", "design": {"dopant": "Rb", "codopant": "Ge", "share": 50, "cations": 4}, "added_cations_1e14_per_cm2": {"Ge": 1.81, "Rb": 1.81}, "method": "Learned potentials made this structure. NEP89 quenched the two films, and PET-MAD relaxed them, and then, with every mass set to 25 u, melted the middle of the stack at 5000 K, held it at 3200 K for 4.5 ps, cooled it to 1400 K in 9 ps and then to 100 K, and relaxed it. r²SCAN at 500 eV (PAW, Γ point, dipole correction) then relaxed it for up to 12 steps, towards 0.12 eV/Å. Atoms tagged 0 stayed where the potentials put them, and those tagged 2 moved as one body. The undoped stacks' and crystalline oxides' values were calculated beforehand in the DFT code, with the same PAW files. A threshold shift is the vacuum step of a blank, which is the same stack with a layer of HfO₂, less this stack's. The blank's layer has as many cations as this one. What HSE06 adds to the blank is taken from a blank with eight. No cell was tested for whether bonds still join the silica to the hafnia.", "check_against_measurements": "At this dose the method failed its check. With La, Al and Y, mean shifts from the blank were 0.165 V off, where predicting no shift gives 0.166, though the three came out in the measured order. From the stack with no layer, which wasn't the check's zero, they were 0.05 V off. The measured values were interpolated or scaled from other doses, and the other elements and quantities are unchecked at this one. No measured shift was compared for Ge. No measured shift was compared for Rb.", "limits": "There is no silicon channel, gate metal or fixed charge, and the layer was put at the interface by hand. The potentials have no explicit long-range electrostatics. PET-MAD's energies favour large dipoles more than r²SCAN's do, so it probably exaggerates differences between layers. The slab's free faces can set its gap. The melt's height is fixed by an assumed volume for each oxide, which the added thickness mostly repeats.", "note": "This is one small glass. Its step scatters from glass to glass by 0.6 to 1.2 V, depending on the layer, so only the mean of many is a prediction. A state's shares are as the DFT code divides it among the atoms, and another division would give other shares.", "zero_of_the_shifts": "The blank only adds HfO₂ to HfO₂, which should shift nothing, yet its vacuum step lies 0.21 ± 0.05 V from that of the stack with no layer, for an unknown cause. So the zero of these shifts is unsure by about that much, and those from the blank were mostly more negative than the measured ones.", "threshold_shift_of_all_cells_V": {"mean": -0.811, "standard_error": 0.086, "cells": 125, "mean_from_the_stack_with_no_layer": -0.596}, "r2SCAN": {"vacuum_step_hafnia_less_silica_eV": -1.211, "slab_gap_eV": 4.226, "highest_filled_state_shares": {"O": 0.95, "Si": 0.0, "Hf": 0.04, "Ge": 0.0, "Rb": 0.0}, "lowest_empty_state_shares": {"O": 0.41, "Si": 0.01, "Hf": 0.56, "Ge": 0.01, "Rb": 0.0}, "threshold_shift_V": -1.16, "largest_force_left_eV_per_angstrom": 0.082, "dopants": {"Ge": {"effective_coordination_number": 3.98, "oxygen_bond_angstrom": 1.74, "share_of_its_oxygens_on_Si": 0.38, "share_of_its_oxygens_on_Hf": 0.62}, "Rb": {"effective_coordination_number": 6.38, "oxygen_bond_angstrom": 2.926, "share_of_its_oxygens_on_Si": 0.46, "share_of_its_oxygens_on_Hf": 0.69}}, "Si_O_Si_bridges": 44, "oxygens_on_one_Si": 8, "O_O_bonds": 0}, "structure_from_the_learned_potentials": {"cell_angstrom": [10.5, 10.5, 28.0], "elements": "O O Si O Si Si Si O O O O Si O O O O O O O Si O Si O Si O Si Si O O Si O Si O O O O O Si O O Si O Si Si O O Si O O O O Si Si O O O Si O Si O O O O O O O O Si O Si Si O O O O O Hf O O Hf Hf Hf O O Hf O O O O O Hf O O Hf Hf Hf Hf O O O O O Hf O Hf O O O Hf O O O O O O O Hf Hf Hf Hf Hf O Hf Hf O O O O O O Hf O O Hf O O O Hf O O Hf O O O O Ge O O O O Rb Ge Rb", "tags": "101011100100100101101010100100100100001110111010000001001110011101100010112121111111211222211212121111211221211222221111112121111111211112211111111111111", "positions_angstrom": [[4.124, 1.428, 9.904], [4.858, 1.587, 7.615], [4.83, 6.706, 9.531], [4.294, 5.002, 6.693], [9.257, 1.321, 11.071], [3.445, 2.006, 12.481], [5.088, 8.935, 14.138], [9.667, 4.363, 6.097], [8.791, 8.791, 8.241], [7.858, 10.15, 14.488], [9.619, 6.216, 7.761], [8.195, 3.984, 6.718], [4.059, 5.668, 10.576], [8.882, 0.385, 5.146], [7.023, 5.058, 6.362], [9.234, 2.909, 10.651], [2.601, 3.229, 5.882], [2.628, 0.646, 11.982], [6.643, 2.69, 10.15], [2.325, 1.642, 5.982], [1.146, 8.695, 11.842], [7.65, 1.052, 5.992], [6.354, 8.065, 14.595], [9.894, 7.629, 8.497], [5.368, 9.369, 12.618], [5.708, 5.776, 6.95], [1.197, 8.036, 6.221], [9.767, 6.708, 12.334], [0.794, 8.129, 7.819], [0.125, 5.529, 6.667], [5.374, 7.926, 10.403], [8.999, 10.402, 8.246], [2.305, 1.253, 7.585], [5.061, 10.132, 15.284], [0.942, 1.291, 5.24], [7.701, 0.554, 7.544], [5.988, 5.991, 8.538], [3.509, 1.893, 8.492], [6.29, 10.432, 10.558], [7.514, 7.927, 11.631], [2.921, 5.136, 11.655], [0.524, 9.231, 5.369], [6.222, 8.946, 11.311], [5.625, 1.458, 10.651], [8.115, 1.156, 12.198], [8.339, 3.732, 8.315], [0.501, 7.247, 11.381], [3.242, 3.494, 8.502], [4.696, 9.592, 7.058], [5.389, 7.23, 6.288], [7.774, 2.646, 5.939], [4.857, 0.524, 6.357], [4.173, 8.086, 6.966], [7.918, 5.184, 10.846], [3.883, 7.493, 8.46], [3.593, 0.827, 5.373], [7.966, 3.71, 9.968], [3.638, 8.158, 14.139], [8.121, 6.422, 12.039], [1.544, 5.079, 7.327], [6.196, 0.616, 5.459], [0.168, 0.788, 11.615], [2.891, 3.481, 11.795], [10.176, 7.461, 10.036], [0.556, 6.672, 5.601], [9.047, 0.424, 9.75], [1.554, 5.992, 11.245], [10.387, 0.167, 5.726], [2.803, 8.039, 6.105], [2.924, 4.26, 7.097], [1.26, 10.319, 12.312], [10.269, 0.291, 7.336], [5.196, 2.734, 19.602], [8.601, 0.949, 20.026], [6.264, 4.475, 21.03], [9.711, 1.822, 14.458], [1.989, 6.221, 22.007], [5.219, 6.238, 19.462], [10.072, 2.564, 17.396], [1.72, 6.198, 18.19], [7.111, 6.248, 15.493], [0.556, 0.83, 15.508], [1.891, 2.218, 16.313], [8.66, 8.017, 20.089], [9.674, 0.972, 21.785], [3.385, 4.82, 18.21], [5.237, 9.736, 19.552], [6.262, 0.974, 21.037], [8.46, 2.722, 22.131], [3.319, 7.973, 21.968], [7.152, 6.227, 20.412], [8.39, 7.776, 16.171], [2.209, 10.103, 16.274], [1.99, 9.718, 22.01], [4.246, 8.012, 20.142], [7.153, 2.724, 20.412], [1.554, 2.481, 18.296], [8.458, 6.217, 22.127], [8.036, 6.192, 18.54], [3.32, 7.822, 18.249], [0.694, 0.709, 18.718], [0.689, 8.14, 18.477], [9.676, 4.473, 21.772], [4.905, 2.498, 16.559], [6.771, 3.007, 16.45], [3.315, 0.971, 21.958], [0.238, 2.715, 21.069], [5.024, 5.859, 15.166], [7.153, 9.725, 20.415], [8.725, 4.378, 20.042], [2.667, 6.263, 20.15], [8.458, 9.719, 22.138], [0.237, 6.22, 21.071], [0.236, 9.718, 21.08], [6.262, 7.974, 21.039], [0.95, 4.468, 22.845], [4.207, 4.447, 20.097], [4.264, 0.987, 20.1], [7.04, 9.429, 16.191], [9.284, 4.483, 17.972], [3.697, 1.176, 15.911], [7.651, 5.915, 13.505], [9.675, 7.973, 21.781], [9.176, 7.794, 18.074], [3.317, 4.474, 21.957], [2.651, 6.347, 16.139], [7.056, 2.554, 14.514], [2.798, 9.687, 20.149], [7.716, 2.853, 18.361], [3.304, 1.951, 14.087], [4.682, 6.232, 17.295], [7.882, 9.517, 18.297], [0.949, 0.973, 22.854], [8.934, 0.967, 17.995], [7.319, 0.953, 16.756], [2.99, 5.561, 13.237], [6.153, 4.93, 17.018], [1.988, 2.72, 22.005], [0.948, 7.967, 22.852], [10.337, 6.168, 17.306], [1.989, 9.693, 18.205], [0.819, 4.377, 18.669], [3.302, 0.963, 18.22], [2.715, 2.745, 20.098], [5.037, 1.855, 12.12], [3.527, 6.477, 14.594], [0.994, 10.261, 13.89], [5.949, 7.722, 17.012], [9.882, 10.228, 16.636], [8.387, 4.614, 16.103], [10.244, 4.305, 13.823], [8.097, 1.278, 13.971], [0.346, 7.834, 14.876]]}, "structure_after_r2SCAN": {"cell_angstrom": [10.5, 10.5, 28.0], "elements": "O O Si O Si Si Si O O O O Si O O O O O O O Si O Si O Si O Si Si O O Si O Si O O O O O Si O O Si O Si Si O O Si O O O O Si Si O O O Si O Si O O O O O O O O Si O Si Si O O O O O Hf O O Hf Hf Hf O O Hf O O O O O Hf O O Hf Hf Hf Hf O O O O O Hf O Hf O O O Hf O O O O O O O Hf Hf Hf Hf Hf O Hf Hf O O O O O O Hf O O Hf O O O Hf O O Hf O O O O Ge O O O O Rb Ge Rb", "tags": "101011100100100101101010100100100100001110111010000001001110011101100010112121111111211222211212121111211221211222221111112121111111211112211111111111111", "positions_angstrom": [[4.183, 1.447, 9.888], [4.858, 1.587, 7.615], [4.851, 6.712, 9.522], [4.294, 5.002, 6.693], [9.405, 1.299, 11.027], [3.57, 1.942, 12.42], [5.354, 8.866, 14.093], [9.667, 4.363, 6.097], [8.791, 8.791, 8.241], [8.168, 10.062, 14.398], [9.619, 6.216, 7.761], [8.195, 3.984, 6.718], [4.123, 5.645, 10.552], [8.882, 0.385, 5.146], [7.023, 5.058, 6.362], [9.346, 2.883, 10.598], [2.601, 3.229, 5.882], [2.783, 0.582, 11.888], [6.736, 2.662, 10.132], [2.325, 1.642, 5.982], [1.295, 8.648, 11.73], [7.65, 1.052, 5.992], [6.638, 8.0, 14.492], [9.894, 7.629, 8.497], [5.57, 9.377, 12.589], [5.708, 5.776, 6.95], [1.197, 8.036, 6.221], [9.882, 6.696, 12.297], [0.794, 8.129, 7.819], [0.125, 5.529, 6.667], [5.409, 7.921, 10.396], [8.999, 10.402, 8.246], [2.305, 1.253, 7.585], [5.358, 10.056, 15.24], [0.942, 1.291, 5.24], [7.701, 0.554, 7.544], [5.988, 5.991, 8.538], [3.509, 1.893, 8.492], [6.37, 10.411, 10.473], [7.619, 7.884, 11.525], [3.007, 5.087, 11.624], [0.524, 9.231, 5.369], [6.336, 8.928, 11.242], [5.71, 1.435, 10.597], [8.293, 1.102, 12.164], [8.339, 3.732, 8.315], [0.605, 7.208, 11.324], [3.242, 3.494, 8.502], [4.696, 9.592, 7.058], [5.389, 7.23, 6.288], [7.774, 2.646, 5.939], [4.857, 0.524, 6.357], [4.173, 8.086, 6.966], [8.032, 5.16, 10.789], [3.883, 7.493, 8.46], [3.593, 0.827, 5.373], [8.05, 3.681, 9.958], [3.918, 8.075, 14.099], [8.243, 6.396, 11.969], [1.544, 5.079, 7.327], [6.196, 0.616, 5.459], [0.337, 0.759, 11.51], [2.986, 3.434, 11.783], [10.227, 7.428, 10.017], [0.556, 6.672, 5.601], [9.101, 0.402, 9.738], [1.63, 5.926, 11.211], [10.387, 0.167, 5.726], [2.803, 8.039, 6.105], [2.924, 4.26, 7.097], [1.412, 10.267, 12.211], [10.269, 0.291, 7.336], [5.583, 2.63, 19.474], [8.982, 0.855, 19.898], [6.651, 4.374, 20.901], [9.997, 1.754, 14.389], [2.376, 6.12, 21.878], [5.596, 6.138, 19.345], [10.416, 2.468, 17.289], [2.055, 6.102, 18.086], [7.396, 6.182, 15.42], [0.878, 0.777, 15.423], [2.224, 2.15, 16.256], [9.052, 7.914, 19.956], [10.061, 0.872, 21.656], [3.735, 4.716, 18.11], [5.626, 9.636, 19.426], [6.649, 0.874, 20.908], [8.847, 2.622, 22.002], [3.705, 7.872, 21.839], [7.539, 6.126, 20.283], [8.716, 7.695, 16.049], [2.516, 10.029, 16.149], [2.376, 9.618, 21.882], [4.631, 7.914, 20.028], [7.539, 2.623, 20.283], [1.899, 2.392, 18.217], [8.845, 6.116, 21.998], [8.386, 6.102, 18.404], [3.691, 7.746, 18.138], [1.065, 0.601, 18.598], [1.051, 8.048, 18.348], [10.063, 4.372, 21.643], [5.214, 2.455, 16.429], [7.082, 2.934, 16.356], [3.701, 0.87, 21.829], [0.624, 2.614, 20.94], [5.295, 5.752, 15.062], [7.539, 9.624, 20.286], [9.105, 4.287, 19.914], [3.053, 6.172, 20.03], [8.844, 9.618, 22.009], [0.623, 6.12, 20.942], [0.623, 9.618, 20.951], [6.648, 7.874, 20.91], [1.336, 4.367, 22.716], [4.59, 4.343, 19.977], [4.652, 0.883, 19.978], [7.366, 9.349, 16.088], [9.633, 4.395, 17.839], [4.011, 1.112, 15.834], [7.801, 5.838, 13.417], [10.061, 7.872, 21.652], [9.536, 7.705, 17.936], [3.703, 4.374, 21.828], [2.935, 6.267, 16.08], [7.338, 2.481, 14.433], [3.189, 9.595, 20.026], [8.064, 2.768, 18.245], [3.439, 1.831, 14.022], [4.995, 6.144, 17.202], [8.228, 9.422, 18.185], [1.336, 0.872, 22.725], [9.273, 0.879, 17.869], [7.64, 0.874, 16.657], [3.111, 5.552, 13.193], [6.47, 4.855, 16.914], [2.375, 2.619, 21.876], [1.335, 7.866, 22.723], [10.679, 6.078, 17.181], [2.367, 9.588, 18.084], [1.16, 4.291, 18.558], [3.684, 0.848, 18.085], [3.106, 2.639, 19.976], [5.164, 1.823, 12.078], [3.793, 6.39, 14.532], [1.18, 10.184, 13.787], [6.284, 7.609, 16.882], [10.196, 10.141, 16.514], [8.702, 4.534, 15.992], [10.43, 4.255, 13.689], [8.385, 1.203, 13.922], [0.655, 7.761, 14.75]]}, "run_times": ["melt and quench of 2 cells with the learned potential PET-MAD, 64 runs (153 atoms): 1,929 to 5,661 s each on 4 vCPUs (AMD EPYC, Intel Xeon).", "r²SCAN relaxation, 128 runs (153 atoms): 96 to 841 s each on 16 vCPUs (AMD EPYC, Intel Xeon).", "HSE06 single point, 4 runs (153 atoms): 446 to 728 s each on 16 vCPUs (AMD EPYC, Intel Xeon)."]}